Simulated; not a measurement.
{"formula": "YZrTaN3", "space_group": "P2_1/m", "property": "relaxed structure and formation energy", "method": {"name": "r²SCAN", "program": "dft", "known_error": "On compounds other than oxides and halides in our tests, it missed measured formation enthalpies by 0.06 eV per atom and volumes by 1.6% on average. Its competing phases and elements may have used any of our builds. Put on one zero, their energies agreed within 0.13 meV per atom in nine of ten, but about one magnetic run in fifty ended in another state."}, "notes": ["A learned potential took the relaxation's first steps, and DFT finished it. No distortion of lower symmetry was looked for, except any that an order of spins or orbitals brings, so the crystal may be unstable against one.", "The values with spin–orbit coupling rest on a further run, with no atom moved. All the others leave it out.", "The hull is built from a list of measured and predicted phases of these elements, in the same method. Most of those were relaxed by a learned potential and then loosely by DFT, which in a few left the potential's cell as it was.", "In our tests the cohesive energies of 22 transition metals missed by 0.4 eV per atom on average, and a compound carries its elements' errors in proportion.", "The states at the Fermi level are averaged over about 0.1 eV.", "A label such as N1 counts that element's sites, in the structure's order.", "The formation energy is relative to hcp Y (ferromagnetic in r²SCAN, unlike the real metal; the moments lower that metal by about 40 meV per Y atom), ω-Zr (lower in r²SCAN than its usual form), bcc Ta and N₂ molecules.", "Our list of phases has no other structure of this formula, so none was compared."], "structure": {"cell": {"a": 5.625, "b": 3.234, "c": 8.376, "beta": 103.08}, "sites": [["Y", "2e", 0.1497, 0.25, 0.1894], ["Zr", "2e", 0.7325, 0.25, 0.4505], ["Ta", "2e", 0.3748, 0.25, 0.8648], ["N", "2e", 0.0589, 0.25, 0.6642], ["N", "2e", 0.5416, 0.25, 0.6577], ["N", "2e", 0.7575, 0.25, 0.008]], "relaxed_in": "r²SCAN", "before_relaxation": {"source": "a calculated one from the Alexandria database", "space_group": "P2_1/m", "cell": {"a": 5.648, "b": 3.262, "c": 8.422, "beta": 102.76}, "sites": [["Y", "2e", 0.15, 0.25, 0.1902], ["Zr", "2e", 0.7334, 0.25, 0.4522], ["Ta", "2e", 0.3725, 0.25, 0.8645], ["N", "2e", 0.059, 0.25, 0.6654], ["N", "2e", 0.5417, 0.25, 0.66], ["N", "2e", 0.7545, 0.25, 0.0095]]}}, "values": {"formation_energy_eV_per_atom": -1.72, "energy_above_hull_meV_per_atom": 49, "cohesive_energy_eV_per_atom": 7.08, "band_gap_eV": 0.0, "states_at_fermi_level_per_eV_per_atom": 0.26, "unenhanced_sommerfeld_coefficient_mJ_per_K2_per_mol_of_atoms": 0.6, "density_g_per_cm3": 9.02, "volume_Å3_per_atom": 12.37, "magnetic_order": "none", "formation_energy_with_spin_orbit_eV_per_atom": -1.718, "band_gap_with_spin_orbit_eV": 0.0, "states_at_fermi_level_with_spin_orbit_per_eV_per_atom": 0.26, "dimensions_of_bonding": 3, "is_polar": false, "nearest_neighbours_Å": {"Ta–N": 2.15, "Zr–N": 2.24, "Y–N": 2.38}, "neighbours": {"Y": "7 N at 2.38 to 2.50 Å, 4 Y (2 at 3.23 and 2 at 3.62 Å), 5 Ta (2 at 3.24, 1 at 3.25 and 2 at 3.30 Å) and 4 Zr (2 at 3.35, 1 at 3.50 and 1 at 3.55 Å)", "Zr": "6 N at 2.24 to 2.33 Å, 2 Ta at 3.04 Å, 6 Zr (2 at 3.23, 2 at 3.34 and 2 at 3.35 Å) and 4 Y (2 at 3.35, 1 at 3.50 and 1 at 3.55 Å) [ZrN₆ trigonal prism]", "Ta": "5 N (2 at 2.15, 2 at 2.16 and 1 at 2.21 Å), 4 Ta (2 at 2.88 and 2 at 3.23 Å), 2 Zr at 3.04 Å and 5 Y (2 at 3.24, 1 at 3.25 and 2 at 3.30 Å)", "N1": "1 Ta at 2.15 Å, 3 Zr (1 at 2.26 and 2 at 2.33 Å) and 2 Y at 2.48 Å", "N2": "1 Ta at 2.15 Å, 3 Zr (1 at 2.24 and 2 at 2.28 Å) and 2 Y at 2.50 Å", "N3": "3 Ta (2 at 2.16 and 1 at 2.21 Å) and 3 Y (1 at 2.38 and 2 at 2.45 Å)"}, "lowest_mixture_of_other_formulas": [{"formula": "YZrN2", "space_group": "R-3m", "share_of_atoms": 0.667, "formation_energy_eV_per_atom": -1.974, "structure_is_from": "Alexandria"}, {"formula": "TaN", "space_group": "P-62m", "share_of_atoms": 0.333, "formation_energy_eV_per_atom": -1.359, "structure_is_from": "the Materials Project"}], "energy_above_that_mixture_meV_per_atom": 49}, "notes_on_the_results": {"notes": ["Through its 7 N, Y shares faces with 2 Y, edges with 2 Y, 4 Zr and 5 Ta, and corners with 4 Zr and 3 Ta. Through its 6 N, Zr shares edges with 4 Y, 6 Zr and 2 Ta, and corners with 4 Y and 2 Ta. Through its 5 N, Ta shares edges with 5 Y, 2 Zr and 2 Ta, and corners with 3 Y, 2 Zr and 2 Ta (Ta–N–Ta 97°).", "No lower state came from starting with parallel or opposed spins.", "Its electrons could fill whole bands, but these overlap the next by at least 1.37 eV."]}, "run_times": {"relaxation_and_ground_state": ["The learned potential PET-MAD, first guess at the structure, which DFT may not use (12 atoms): 16 s on 4 vCPUs (AMD EPYC).", "r²SCAN single point, 4 runs (12 atoms): from 13 s (240 k-points, light settings) to 15 s (60 k-points, spin-polarised) on 4 vCPUs (AMD EPYC), summing to 54 s.", "r²SCAN single point, 9 runs: from 10 s (12 atoms, 240 k-points, spin-polarised, light settings) to 34 s (24 atoms, 120 k-points, spin-polarised, light settings) on 16 vCPUs, summing to 2.5 min.", "r²SCAN relaxation (12 atoms, 280 k-points, 7 steps): 22 s on 16 vCPUs (Intel Xeon).", "r²SCAN single point with band energies (12 atoms, 288 k-points, bands at 415 k-points): 13 s on 16 vCPUs (AMD EPYC).", "r²SCAN single point with density of states (12 atoms, 120 k-points, 960-point k-mesh for the density of states): 11 s on 16 vCPUs (AMD EPYC).", "r²SCAN+SOC single point with density of states (12 atoms, 120 k-points, 960-point k-mesh for the density of states): 34 s on 16 vCPUs (AMD EPYC).", "Together these used 66 vCPU-minutes."]}}